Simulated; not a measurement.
{"formula": "MgSiAsP", "space_group": "Cc", "property": "core-level binding energy in X-ray photoemission", "of": {"line": "Si 2p3/2"}, "method": {"name": "HSE06 without the valence electrons' spin–orbit coupling, with a core electron taken out of one atom in a supercell of 64 atoms, and the valence electrons relaxed (ΔSCF)", "program": "dft", "known_error": "In our tests without moments, this calculation in HSE06 missed 25 measured lines of B to Ti by 0.45 eV on average, mostly on the low side."}, "notes": ["The hole leaves the supercell charged. The DFT code adds 0.23 eV for its periodic images, with the electrons' permittivity of 8.1 to 8.5 that it gives in r²SCAN.", "Counted from the valence band's top, an energy tells as much of that top as of the atom's charge, and a spectrum that is counted from the Fermi level would lie higher.", "The energies are the calculation's own, with no measured line to set their scale. In the supercell, the DFT code's search for a lower state of the electrons was off. Satellites, vibrations and surfaces are left out.", "The remaining notes are on the crystal's structure and ground state.", "The gap in r²SCAN is typically 20 to 30% too narrow, by our tests."], "values": {"binding_energy_from_the_valence_band_top_eV": 99.58, "counted_from": "the valence band's top"}, "structure": {"cell": {"a": 8.232, "b": 8.232, "c": 6.594, "beta": 127.78}, "sites": [["Mg", "4a", 0, 0.1317, 0], ["Si", "4a", 0.0118, 0.3802, 0.4996], ["As", "4a", 0.1519, 0.1429, 0.7494], ["P", "4a", 0.1127, 0.3969, 0.2502]], "relaxed_in": "r²SCAN", "starting_structure": "a calculated one from the Open Quantum Materials Database"}, "ground_state": {"method": "r²SCAN", "program": "dft", "energy_above_hull_meV_per_atom": 2, "magnetic_order": "none"}, "notes_on_the_results": {"notes": ["The same calculation in plain r²SCAN gives 101.47 eV. Part of that difference is the core's own, and alike in all of the element's crystals."]}, "run_times": {"this_property": ["HSE06 single point (8 atoms, 72 k-points): 21 s on 16 vCPUs (AMD EPYC).", "r²SCAN DFPT permittivity and Born charges with their ground state (8 atoms, 5×5×5 k-mesh, further k-points of its own for the field's response): 34 s on 16 vCPUs (AMD EPYC).", "pydefect, image-charge correction: 2 s on 4 vCPUs (AMD EPYC).", "HSE06 ΔSCF core-level binding energy from a ground state and a spin-polarised core-hole run (64 atoms, 9 k-points): 68 min on 32 vCPUs (Intel Xeon).", "r²SCAN single point (8 atoms, 72 k-points): 9 s on 4 vCPUs (AMD EPYC).", "r²SCAN ΔSCF core-level binding energy from a ground state and a spin-polarised core-hole run (64 atoms, 9 k-points): 2.6 min on 16 vCPUs (AMD EPYC).", "Together these used 37 vCPU-hours."]}}